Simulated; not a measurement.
{"series": "Ions by the loss of Cl from SnClₙI, in the gas", "what_changes": "the number of Cl ligands, n", "about": "These values are gathered from the members' own records, and the series may have further members that aren't given here. A pair of members is compared in the methods that have both. The methods disagree on it if two put it in opposite orders, each by more than any stated margin, and it's otherwise too close to tell if one is within that margin. Signs are counted likewise. A percentage is null where the mean size is within the margin. Agreement between methods doesn't show that they're right.", "quantities": [{"quantity": "the threshold at 0 K of dissociative attachment, with the electron on what is lost, in eV", "methods_and_checks": ["A threshold is the least energy that an electron has to bring for the parts at rest, with no barrier or resonance calculated, and a negative one means that the step gives out energy. Single points in PySCF, in a triple-zeta basis with diffuse functions (quadruple zeta for CCSD(T)), on ωB97X-D3(BJ) structures, with a shared spin–orbit shift and, unless the value is vertical, zero-point energy. A member may never have been made. Each ion has the lowest form that any start reached. Other isomers weren't searched for, and may lie lower. Thresholds of attachment aren't checked against measurements."], "members": [{"member": "e⁻ + SnClI → SnI + Cl⁻", "ωB97M-V": 0.22, "PBE0-D3(BJ)": 0.29, "r²SCAN-D4": 0.29, "B2GP-PLYP-D3(BJ)": 0.29, "CCSD(T)": 0.26}, {"member": "e⁻ + SnCl2I → SnClI + Cl⁻", "ωB97M-V": -1.57, "PBE0-D3(BJ)": -1.46, "r²SCAN-D4": -1.41, "B2GP-PLYP-D3(BJ)": -1.61, "CCSD(T)": -1.59}, {"member": "e⁻ + SnCl3I → SnCl2I + Cl⁻", "ωB97M-V": -0.09, "PBE0-D3(BJ)": -0.11, "r²SCAN-D4": -0.18, "B2GP-PLYP-D3(BJ)": -0.09, "CCSD(T)": -0.01}], "agreement": {"margin": 0.05, "all methods": {"on_each_member's_sign": {"agree": 2, "disagree": 0, "too_close_to_tell": 1}, "on_each_pair's_order": {"agree": 3, "disagree": 0}}, "PBE0-D3(BJ) against ωB97M-V": {"on_each_member's_sign": {"agree": 3, "disagree": 0}, "on_each_pair's_order": {"agree": 3, "disagree": 0}, "mean_difference": 0.0533, "mean_absolute_difference_as_percent_of_the_mean_size": 10.6, "mean_absolute_difference_in_changes_between_members_as_percent_of_their_mean_size": 7.3}, "r²SCAN-D4 against ωB97M-V": {"on_each_member's_sign": {"agree": 3, "disagree": 0}, "on_each_pair's_order": {"agree": 3, "disagree": 0}, "mean_difference": 0.0467, "mean_absolute_difference_as_percent_of_the_mean_size": 17.0, "mean_absolute_difference_in_changes_between_members_as_percent_of_their_mean_size": 14.0}, "B2GP-PLYP-D3(BJ) against ωB97M-V": {"on_each_member's_sign": {"agree": 3, "disagree": 0}, "on_each_pair's_order": {"agree": 3, "disagree": 0}, "mean_difference": 0.01, "mean_absolute_difference_as_percent_of_the_mean_size": 5.9, "mean_absolute_difference_in_changes_between_members_as_percent_of_their_mean_size": 6.1}, "CCSD(T) against ωB97M-V": {"on_each_member's_sign": {"agree": 2, "disagree": 0, "too_close_to_tell": 1}, "on_each_pair's_order": {"agree": 3, "disagree": 0}, "mean_difference": 0.0333, "mean_absolute_difference_as_percent_of_the_mean_size": 7.4, "mean_absolute_difference_in_changes_between_members_as_percent_of_their_mean_size": 5.6}}}, {"quantity": "the threshold at 0 K of dissociative ionisation, in eV", "methods_and_checks": ["A threshold is the least energy that an electron has to bring for the parts at rest, with no barrier or resonance calculated, and a negative one means that the step gives out energy. Single points in PySCF, in a triple-zeta basis with diffuse functions (quadruple zeta for CCSD(T)), on ωB97X-D3(BJ) structures, with a shared spin–orbit shift and, unless the value is vertical, zero-point energy. A member may never have been made. Each ion has the lowest form that any start reached. Other isomers weren't searched for, and may lie lower. The check that follows covers only the members that are marked as within it. On 16 measured thresholds of dissociative ionisation (of halomethanes, three hydrides and three carbonyls), ωB97M-V is off by a mean of 0.25 eV (2.1%), which passes the limit of 3% that was set beforehand, as do its trends."], "members": [{"member": "e⁻ + SnClI → SnI⁺ + Cl + 2 e⁻", "ωB97M-V": 10.84, "PBE0-D3(BJ)": 10.83, "r²SCAN-D4": 10.92, "B2GP-PLYP-D3(BJ)": 10.74, "CCSD(T)": 10.76}, {"member": "e⁻ + SnCl2I → SnClI⁺ + Cl + 2 e⁻", "ωB97M-V": 11.18, "PBE0-D3(BJ)": 11.18, "r²SCAN-D4": 11.28, "B2GP-PLYP-D3(BJ)": 11.07, "CCSD(T)": 11.17}, {"member": "e⁻ + SnCl3I → SnCl2I⁺ + Cl + 2 e⁻", "ωB97M-V": 11.8, "PBE0-D3(BJ)": 11.72, "r²SCAN-D4": 11.78, "B2GP-PLYP-D3(BJ)": 11.69, "CCSD(T)": 11.76}], "agreement": {"margin": 0.05, "all methods": {"on_each_member's_sign": {"agree": 3, "disagree": 0}, "on_each_pair's_order": {"agree": 3, "disagree": 0}}, "PBE0-D3(BJ) against ωB97M-V": {"on_each_member's_sign": {"agree": 3, "disagree": 0}, "on_each_pair's_order": {"agree": 3, "disagree": 0}, "mean_difference": -0.03, "mean_absolute_difference_as_percent_of_the_mean_size": 0.3, "mean_absolute_difference_in_changes_between_members_as_percent_of_their_mean_size": 8.3}, "r²SCAN-D4 against ωB97M-V": {"on_each_member's_sign": {"agree": 3, "disagree": 0}, "on_each_pair's_order": {"agree": 3, "disagree": 0}, "mean_difference": 0.0533, "mean_absolute_difference_as_percent_of_the_mean_size": 0.6, "mean_absolute_difference_in_changes_between_members_as_percent_of_their_mean_size": 12.5}, "B2GP-PLYP-D3(BJ) against ωB97M-V": {"on_each_member's_sign": {"agree": 3, "disagree": 0}, "on_each_pair's_order": {"agree": 3, "disagree": 0}, "mean_difference": -0.107, "mean_absolute_difference_as_percent_of_the_mean_size": 0.9, "mean_absolute_difference_in_changes_between_members_as_percent_of_their_mean_size": 1.0}, "CCSD(T) against ωB97M-V": {"on_each_member's_sign": {"agree": 3, "disagree": 0}, "on_each_pair's_order": {"agree": 3, "disagree": 0}, "mean_difference": -0.0433, "mean_absolute_difference_as_percent_of_the_mean_size": 0.4, "mean_absolute_difference_in_changes_between_members_as_percent_of_their_mean_size": 7.3}}}, {"quantity": "the threshold at 0 K of dissociative attachment, with the electron on what remains, in eV", "methods_and_checks": ["A threshold is the least energy that an electron has to bring for the parts at rest, with no barrier or resonance calculated, and a negative one means that the step gives out energy. Single points in PySCF, in a triple-zeta basis with diffuse functions (quadruple zeta for CCSD(T)), on ωB97X-D3(BJ) structures, with a shared spin–orbit shift and, unless the value is vertical, zero-point energy. A member may never have been made. Each ion has the lowest form that any start reached. Other isomers weren't searched for, and may lie lower. Thresholds of attachment aren't checked against measurements."], "members": [{"member": "e⁻ + SnClI → SnI⁻ + Cl", "ωB97M-V": 2.33, "PBE0-D3(BJ)": 2.29, "r²SCAN-D4": 2.27, "B2GP-PLYP-D3(BJ)": 2.36, "CCSD(T)": 2.26}, {"member": "e⁻ + SnCl2I → SnClI⁻ + Cl", "ωB97M-V": 0.23, "PBE0-D3(BJ)": 0.28, "r²SCAN-D4": 0.34, "B2GP-PLYP-D3(BJ)": 0.18, "CCSD(T)": 0.17}, {"member": "e⁻ + SnCl3I → SnCl2I⁻ + Cl", "ωB97M-V": -0.52, "PBE0-D3(BJ)": -0.5, "r²SCAN-D4": -0.5, "B2GP-PLYP-D3(BJ)": -0.6, "CCSD(T)": -0.52}], "agreement": {"margin": 0.05, "all methods": {"on_each_member's_sign": {"agree": 3, "disagree": 0}, "on_each_pair's_order": {"agree": 3, "disagree": 0}}, "PBE0-D3(BJ) against ωB97M-V": {"on_each_member's_sign": {"agree": 3, "disagree": 0}, "on_each_pair's_order": {"agree": 3, "disagree": 0}, "mean_difference": 0.01, "mean_absolute_difference_as_percent_of_the_mean_size": 3.6, "mean_absolute_difference_in_changes_between_members_as_percent_of_their_mean_size": 3.2}, "r²SCAN-D4 against ωB97M-V": {"on_each_member's_sign": {"agree": 3, "disagree": 0}, "on_each_pair's_order": {"agree": 3, "disagree": 0}, "mean_difference": 0.0233, "mean_absolute_difference_as_percent_of_the_mean_size": 6.2, "mean_absolute_difference_in_changes_between_members_as_percent_of_their_mean_size": 6.0}, "B2GP-PLYP-D3(BJ) against ωB97M-V": {"on_each_member's_sign": {"agree": 3, "disagree": 0}, "on_each_pair's_order": {"agree": 3, "disagree": 0}, "mean_difference": -0.0333, "mean_absolute_difference_as_percent_of_the_mean_size": 5.2, "mean_absolute_difference_in_changes_between_members_as_percent_of_their_mean_size": 3.9}, "CCSD(T) against ωB97M-V": {"on_each_member's_sign": {"agree": 3, "disagree": 0}, "on_each_pair's_order": {"agree": 3, "disagree": 0}, "mean_difference": -0.0433, "mean_absolute_difference_as_percent_of_the_mean_size": 4.2, "mean_absolute_difference_in_changes_between_members_as_percent_of_their_mean_size": 2.5}}}]}